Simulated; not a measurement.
{"formula": "Ba3FeRu2O9", "space_group": "P6_3mc", "property": "band gap", "method": {"name": "HSE06, without phonons or spin–orbit coupling", "program": "dft", "known_error": "In our tests HSE06 left no gap in two magnets that are measured to have one of about 1 eV or more."}, "notes": ["The calculation keeps the crystal's symmetry, so it could miss a gap that needs orbitals or charges to order, or atoms to pair.", "Spin–orbit coupling, which is left out, can open a gap in a partly filled 4d or 5d shell.", "An atomic sphere holds only a third to three quarters of a 4d or 5d ion's spin.", "The remaining notes are on the crystal's structure and ground state.", "r²SCAN+U can choose the wrong magnetic order, or give one to a crystal that really has none."], "caution": "The crystal's structure or ground state is in some doubt; see the notes after the results.", "values": {"band_gap_eV": 0.0, "sizes_of_the_largest_moments_within_atomic_spheres_μB": {"Fe": 3.91, "Ru": 1.47, "O": 0.23}}, "structure": {"cell": {"a": 5.739, "c": 14.088}, "sites": [["Ba", "2a", 0, 0, 0], ["Ba", "2b", "1/3", "2/3", 0.1563], ["Ba", "2b", "1/3", "2/3", 0.8423], ["Fe", "2b", "1/3", "2/3", 0.5989], ["Ru", "2a", 0, 0, 0.2486], ["Ru", "2b", "1/3", "2/3", 0.4089], ["O", "6c", 0.163, 0.837, 0.6692], ["O", "6c", 0.1659, 0.8341, 0.329], ["O", "6c", 0.4849, 0.5151, 0.4957]], "relaxed_in": "r²SCAN+U (U = 2.5 eV on Fe)", "starting_structure": "a calculated one from the Alexandria database"}, "ground_state": {"method": "r²SCAN+U", "program": "dft", "energy_above_hull_meV_per_atom": 7, "band_gap_eV": 0.0, "magnetic_order": "antiferromagnetic"}, "notes_on_the_results": {"notes": ["The remaining notes are on the crystal's structure and ground state.", "The crystal lies 7 meV per atom above another structure of this formula, one from the Materials Project in space group P6_3/mmc.", "The Ru ions lie on a symmetry axis and, by a rough count from the net moment, may have their d level partly filled, and no run started from a Jahn–Teller distortion that alternates from ion to ion. So r²SCAN+U could have missed a gap that needs such a distortion, or an order of the orbitals or charges.", "The crystal comes out as a metal with its U, which suits insulators: a U favours moments, and an order of charges or orbitals that would open a gap can be missed.", "The ground state leaves out spin–orbit coupling, which is strong on Ru, and can change or remove the moments, and with them the order and any gap."]}, "run_times": {"this_property": ["HSE06 single point with band energies, 2 runs (30 atoms, 50 k-points, bands at 5 k-points, spin-polarised): 3.2 to 3.4 min each on 32 vCPUs (AMD EPYC).", "PBEsol+U single point, 7 runs (30 atoms, 9 k-points, spin-polarised): 13 to 52 s each on 4 vCPUs (AMD EPYC), summing to 2.8 min.", "PBEsol+U search for the lowest filling of the orbitals (30 atoms, 9 k-points, spin-polarised, light settings): 38 s on 4 vCPUs (AMD EPYC).", "Together these used 3.7 vCPU-hours."]}}